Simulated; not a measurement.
{"formula": "Ba2GaN", "space_group": "Pnma", "property": "optical response and colour of a metal", "method": {"name": "r²SCAN+rVV10", "program": "dft", "known_error": "In our tests on 21 metals, its reflectance near 633 nm missed the measured one by 4 percentage points in the median, but by 19 to 28 in copper, TiN and AuAl₂, and in an earlier test by 38 in VN."}, "notes": ["The spectrum is that of independent particles, without local fields or spin–orbit coupling. The free electrons' damping isn't calculated, but taken as 0.1 eV. The transitions between bands are smeared by 0.1 eV, and their lifetimes, which would smooth peaks and dips, are left out.", "A reflectance is a flat surface's at normal incidence, and the colour is that of its mirror reflection in daylight. They and ε are means over polarisations. The film is free-standing and has that mean ε, and the sunlight is AM1.5G. The sphere is far smaller than the wavelength, and a value for a range is a mean over photon energy.", "The lowest plasmon is taken as the first energy at which ε₁ rises through zero with an ε₂ under 2, or under 5 if that zero is sharp. The strongest peak of energy loss can lie far higher. Over 8 eV ε₁ often grazes zero, so the plasmon can be many eV wide, and another zero could have counted. Its energy hasn't been tested against measurement."], "values": {"unscreened_plasma_energy_of_free_electrons_eV": 1.5, "least_unscreened_plasma_energy_over_polarisations_eV": 1.28, "polarisation_of_plasmon_and_onset": "along b", "lowest_plasmon_eV": 9.79, "interband_onset_eV": null, "reflectance_percent": {"450 nm": 31, "550 nm": 30, "633 nm": 28, "650 nm": 27}, "permittivity_at_633_nm": {"ε1": 4.4, "ε2": 6.3}, "interband_ε2": {"0.5 eV": 42, "0.75 eV": 24, "1 eV": 15, "1.25 eV": 5.6, "1.5 eV": 3.2, "2 eV": 6.4, "3 eV": 5.8, "5 eV": 4.5}, "colour_CIELAB": {"L*": 61, "a*": -1, "b*": -2, "C*": 2}, "sunlight_absorbed_by_an_opaque_piece_percent": 61, "daylight_through_a_10_nm_film_percent": 52, "width_of_hyperbolic_range_eV": 0.0, "absorption_of_a_small_sphere_in_water_um2_per_um3": {"400 to 700 nm": 20, "700 to 1350 nm": 16}, "mean_interband_ε2_from_800_to_2500_nm": 16}, "structure": {"cell": {"a": 7.659, "b": 5.71, "c": 10.379}, "sites": [["Ba", "4c", 0.036, 0.25, 0.2096], ["Ba", "4c", 0.1553, 0.25, 0.5731], ["Ga", "4c", 0.2181, 0.25, 0.91], ["N", "4c", 0.3416, 0.25, 0.0682]], "relaxed_in": "r²SCAN+rVV10", "starting_structure": "a calculated one from the Alexandria database"}, "ground_state": {"method": "r²SCAN+rVV10", "program": "dft", "energy_above_hull_meV_per_atom": 22, "magnetic_order": "none"}, "notes_on_the_results": {"notes": ["The free electrons' plasma energy is 1.50 eV (1.3 along a, 1.9 along b and 1.3 along c). The plasmon is given for light polarised along b, where the crystal conducts best. That polarisation's ε₁ first rises through zero at 1.59 eV, but with an ε₂ of 2.6 that is too damped to count as a plasmon. With such a loss a zero counts only if its width is under a fifth of its energy, and this one's width is 0.37 eV. The lowest zero that is sharp, or has little loss, is the plasmon at 9.79 eV. By axis, the lowest plasmons are: 1.49 eV along a, none under 8 eV (a zero at 1.59 eV is too damped) along b and none under 8 eV (a zero at 1.33 eV is too damped) along c.", "Up to 8 eV, the mean ε₂ of the transitions between bands has local peaks of 7.3 at 2.6 eV and 6.0 at 5.9 eV. For light polarised along b, the ε₂ of the transitions between bands is already over 1 at 0.3 eV, the lowest energy that is looked at, so no onset is given. A clear window, in which it stays under 1 just above the plasmon, is looked for only where the plasmon lies under 5 eV.", "At 633 nm, by axis, ε is 2.2 + 8.0i along a, 4.3 + 4.0i along b and 6.5 + 6.9i along c. Depending on the polarisation, it reflects 34% along a, 21% along b and 30% along c, a contrast of 13 points.", "Between 0.5 and 5 eV, a small sphere of it in water absorbs with its most prominent peak at 1.40 eV, where its cross-section for each volume is 34 μm² per μm³ and ε is −3.2 + 2.8i for the polarisation that absorbs most. By 5 eV that cross-section has risen further, to 43. The sphere's plasmon needs ε₁ near −3.5 and a small ε₂.", "From 6.22 eV to 7.68 eV, ε₁ is negative for one polarisation and positive for another, and that is the widest of several such stretches. But to count as hyperbolic it has to be larger in size than ε₂ in both, and no such range is 0.05 eV wide. Within that stretch it comes nearest at 6.76 eV, where ε is −0.53 + 2.8i along a, 1.3 + 3.0i along b and −1.3 + 2.8i along c."]}, "run_times": {"this_property": ["r²SCAN+rVV10 single point with independent-particle optics (16 atoms, 144 k-points, 72-point k-mesh for the optics, 240 bands, k·p interpolation between the k-points): 49 s on 16 vCPUs (AMD EPYC)."]}}